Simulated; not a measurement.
{"formula": "NaSr2BiS4", "space_group": "Imma", "property": "effective masses", "method": {"name": "r²SCAN+rVV10 without spin–orbit coupling or phonons, as the bare bands' conductivity masses, averaged over each edge's carriers at 300 K", "program": "The DFT code and BoltzTraP2 26.3.1", "known_error": "Without spin–orbit coupling, masses in compounds of Tl, Pb, Bi, Po or At can be far off, and in our tests on two lead chalcogenides were about four times the measured ones or more."}, "notes": ["A carrier's mass is the harmonic mean over directions.", "The distance to the next band is the least at one k-point, among the states within 0.1 eV of the edge.", "Spin–orbit coupling on its heavy atoms can change the masses markedly.", "Coordinates of k are in the reciprocal axes of the conventional cell.", "The remaining notes are on the crystal's structure and ground state.", "Without spin–orbit coupling, the gap in r²SCAN+rVV10 of a compound of Pb, Bi or Po can be far wider than the real one, as it is in PbTe and Bi₂Te₃.", "With spin–orbit coupling a gap in r²SCAN+rVV10 is usually too narrow, so it needn't be nearer the real one than the gap without."], "caution": "Some of these results are doubtful; see the notes after them.", "values": {"electron_mass_mₑ": 0.4, "electron_masses_by_direction_mₑ": {"along a": 0.19, "along b": 0.57, "along c": 1.9}, "electron_density_of_states_mass_mₑ": 0.87, "effective_density_of_conduction_states_at_300_K_per_cm3": 2e+19, "conduction_bottom_at": "zone-boundary point k = (0, 0.5, 0.5)", "distance_to_the_next_conduction_band_eV": 0.79, "hole_mass_mₑ": 1.3, "hole_masses_by_direction_mₑ": {"along a": 0.63, "along b": 2.9, "along c": 3.3}, "hole_density_of_states_mass_mₑ": 2.4, "effective_density_of_valence_states_at_300_K_per_cm3": 9.6e+19, "valence_top_at": "Γ", "distance_to_the_next_valence_band_eV": 0.02}, "structure": {"cell": {"a": 8.257, "b": 8.379, "c": 11.624}, "sites": [["Na", "4a", 0, 0, 0], ["Sr", "4b", 0, 0, 0.5], ["Sr", "4c", 0.25, 0.25, 0.25], ["Bi", "4d", 0.25, 0.25, 0.75], ["S", "8h", 0, 0.0108, 0.7534], ["S", "8i", 0.2514, 0.25, 0.5063]], "relaxed_in": "r²SCAN+rVV10", "starting_structure": "a calculated one from the Alexandria database"}, "ground_state": {"method": "r²SCAN+rVV10", "program": "dft", "energy_above_hull_meV_per_atom": 46, "magnetic_order": "none"}, "notes_on_the_results": {"notes": ["HSE06 puts the valence top at zone-boundary point k = (0.5, 0, 0.5), so the holes' masses may differ from these."]}, "run_times": {"this_property": ["r²SCAN+rVV10 single point with band energies, 6 runs (16 atoms, 3×3×3 k-mesh): from 5 s (bands at 27 k-points) to 15 s (bands at 320 k-points) on 16 vCPUs (AMD EPYC), summing to 60 s.", "r²SCAN+rVV10 single point with band energies (16 atoms, 3×3×3 k-mesh, bands at 1 k-point): 6 s on 4 vCPUs (AMD EPYC).", "BoltzTraP2, band interpolation and Boltzmann transport (16 atoms, 6 bands, 681 irreducible k-points): 11 s on 4 vCPUs (AMD EPYC).", "Together these used 17 vCPU-minutes."]}}